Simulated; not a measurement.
{"formula": "Co2MnGa", "space_group": "Fm-3m", "property": "core-level shift in X-ray photoemission", "of": {"line": "Co 2p", "reference": "CoTe₂, in space group 164"}, "method": {"name": "r²SCAN without spin–orbit coupling, with a core electron lifted to the Fermi level on one atom in a supercell of 32 atoms, and the valence electrons relaxed (ΔSCF). Our own script subtracts the reference crystal's result", "program": "VASP 6.6.1", "known_error": "Our only tests on magnets were ten lines of Fe, Co, Ni, NiO, Co₃Sn₂S₂, CuBi₂O₄ and VN (to which r²SCAN gives moments), of which divalent Cu's lay 1.5 eV below the measured one, and the others from 0.7 below to 0.4 above, while in ionic oxides without moments most lines were about 1 eV too high."}, "notes": ["A positive shift is a higher binding energy than the reference's. The initial-state part is from the level's depth in the ground state, and the screening part is positive where the hole is screened less well than in the reference. Satellites, vibrations and surfaces are left out.", "The level's depth is from the crystal's own cell, and the screening part from two runs of the supercell with the same settings, with the hole and without. There the hole's atom is a species of its own, and the others may have softer PAW files.", "The reference was calculated at its structure as relaxed in r²SCAN+rVV10.", "The remaining notes are on the crystal's structure and ground state.", "r²SCAN puts the magnetic metals Cr, Fe and Co too low in energy beside many of their compounds, so one that has been made can seem unstable, most of all where that element is among its competing phases.", "r²SCAN can give a metal moments that are too large, or that the real one lacks, and can choose the wrong order."], "caution": "Some of these results are doubtful; see the notes after them.", "structure": {"cell": {"a": 5.677}, "sites": [["Co", "8c", 0.25, 0.25, 0.25], ["Mn", "4a", 0, 0, 0], ["Ga", "4b", 0.5, 0.5, 0.5]], "relaxed_in": "r²SCAN", "starting_structure": "a calculated one from the Materials Project"}, "values": {"binding_energy_from_the_fermi_level_eV": 777.8, "binding_energy_shift_eV": -0.26, "initial_state_part_eV": -0.11, "screening_part_eV": -0.15, "counted_from": "the Fermi level", "reference_counted_from": "the Fermi level"}, "ground_state": {"method": "r²SCAN", "program": "our DFT code", "energy_above_hull_meV_per_atom": 1, "magnetic_order": "ferromagnetic"}, "notes_on_the_results": {"notes": ["The spins were started in the crystal's ferromagnetic order. The reference, CoTe₂, is calculated with no moments allowed, so any shift includes what the moments themselves do. The calculated moment on Co, if it is real, would split the line into a multiplet. That is left out, since the level is averaged over both spins, so a spectrum's tallest peak may lie elsewhere. The hole changes its atom's valence moment from 0.9 to 0.4 μB. A real line then has satellites, and this is the energy of its best screened part."]}, "run_times": {"this_property": ["VASP, r²SCAN ground state with its core levels, 2 runs: 1.7 min (4 atoms, 17×17×17 k-mesh, spin-polarised) and 1.9 min (3 atoms, 3,600 k-points) on 16 vCPUs (AMD EPYC).", "VASP, r²SCAN ΔSCF core-level binding energy from a ground state and a core-hole run, 2 runs: 9.1 min (32 atoms, 4×4×4 k-mesh, spin-polarised) and 18 min (54 atoms, 25 k-points) on 16 vCPUs (AMD EPYC).", "Together these used 8.2 vCPU-hours.", "Its runs, timed or not, include those on its reference."]}}